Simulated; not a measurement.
{"series": "Permittivity and gap: anatase TiO₂ with n times 2 Ga for Ti and 1 W for Ti, in the lowest arrangement found, stress-free", "what_changes": "the share", "about": "These values are gathered from the members' own records, and the series may have further members that aren't given here. A pair of members is compared in the methods that have both. The methods disagree on it if two put it in opposite orders, each by more than any stated margin, and it's otherwise too close to tell if one is within that margin. Signs are counted likewise. A percentage is null where the mean size is within the margin. Agreement between methods doesn't show that they're right.", "quantities": [{"quantity": "1000 over the mean static permittivity", "methods_and_checks": [{"for": ["n = 0"], "about": "DFT in VASP at 0 K, in small ordered cells, from structures that the learned potential PET-MAD proposed. Each functional has its own relaxations. A ferroelectric cell's permittivity is that of one frozen domain. So a dopant or strain that makes it more polar can lower it here, and yet raise it at room temperature, by bringing the Curie point nearer. No such permittivity has a check against measurements. Of the checks against measurements that bear on such cells, r²SCAN+rVV10 passed 1 and missed 2, as the members' records say."}, {"for": ["n = 1 in 16 formula units, Ti₁₃Ga₂WO₃₂", "n = 1 in 8 formula units, Ti₅Ga₂WO₁₆"], "about": "DFT in VASP at 0 K, in small ordered cells, from structures that the learned potential PET-MAD proposed. Each functional has its own relaxations. A ferroelectric cell's permittivity is that of one frozen domain. So a dopant or strain that makes it more polar can lower it here, and yet raise it at room temperature, by bringing the Curie point nearer. No such permittivity has a check against measurements. Of the checks against measurements that bear on such cells, r²SCAN+rVV10 passed 1 and missed 3, as the members' records say. It missed the check of changes with doping and alloying. A doped cell is one arrangement in one shape of cell, either of which can decide the sign of a change."}], "members": [{"member": "n = 0", "r²SCAN+rVV10": 21.0, "PBEsol": 19.3, "LDA": 22.4}, {"member": "n = 1 in 16 formula units, Ti₁₃Ga₂WO₃₂", "note": "As the cell repeats, its added Ga and W atoms form endless sheets of sites under 4 Å apart.", "r²SCAN+rVV10": 25.4, "PBEsol": 23.4, "LDA": 27.5}, {"member": "n = 1 in 8 formula units, Ti₅Ga₂WO₁₆", "note": "As the cell repeats, its added Ga and W atoms form endless sheets of sites under 4 Å apart. By formal charges, its ions' shifts give a polarisation in µC/cm² of 2.1 in r²SCAN+rVV10, 2.3 in PBEsol and 2.2 in the LDA.", "r²SCAN+rVV10": 29.7, "PBEsol": 27.3, "LDA": 32.6}], "agreement": {"margin": 0.4, "all methods": {"on_each_member's_sign": {"agree": 3, "disagree": 0}, "on_each_pair's_order": {"agree": 3, "disagree": 0}}, "PBEsol against r²SCAN+rVV10": {"on_each_member's_sign": {"agree": 3, "disagree": 0}, "on_each_pair's_order": {"agree": 3, "disagree": 0}, "mean_difference": -2.03, "mean_absolute_difference_as_percent_of_the_mean_size": 8.0, "mean_absolute_difference_in_changes_between_members_as_percent_of_their_mean_size": 8.0}, "LDA against r²SCAN+rVV10": {"on_each_member's_sign": {"agree": 3, "disagree": 0}, "on_each_pair's_order": {"agree": 3, "disagree": 0}, "mean_difference": 2.13, "mean_absolute_difference_as_percent_of_the_mean_size": 8.4, "mean_absolute_difference_in_changes_between_members_as_percent_of_their_mean_size": 17.2}}}, {"quantity": "the permittivity between fields of ±1 MV/cm along the most polarisable axis", "methods_and_checks": [{"for": ["n = 0"], "about": "DFT in VASP at 0 K, in small ordered cells, from structures that the learned potential PET-MAD proposed. Each functional has its own relaxations. Of the checks against measurements that bear on such cells, r²SCAN+rVV10 passed none and missed 1, as the members' records say."}, {"for": ["n = 1 in 16 formula units, Ti₁₃Ga₂WO₃₂", "n = 1 in 8 formula units, Ti₅Ga₂WO₁₆"], "about": "DFT in VASP at 0 K, in small ordered cells, from structures that the learned potential PET-MAD proposed. Each functional has its own relaxations. Of the checks against measurements that bear on such cells, r²SCAN+rVV10 passed none and missed 1, as the members' records say. A doped cell is one arrangement in one shape of cell, either of which can decide the sign of a change."}], "members": [{"member": "n = 0", "r²SCAN+rVV10": 57.3, "PBEsol": 62.6, "LDA": 53.1}, {"member": "n = 1 in 16 formula units, Ti₁₃Ga₂WO₃₂", "note": "As the cell repeats, its added Ga and W atoms form endless sheets of sites under 4 Å apart.", "r²SCAN+rVV10": 47.0, "PBEsol": 51.2, "LDA": 42.9}, {"member": "n = 1 in 8 formula units, Ti₅Ga₂WO₁₆", "note": "As the cell repeats, its added Ga and W atoms form endless sheets of sites under 4 Å apart.", "r²SCAN+rVV10": 41.2, "PBEsol": 45.2, "LDA": 36.0}], "agreement": {"margin": 1.6, "all methods": {"on_each_member's_sign": {"agree": 3, "disagree": 0}, "on_each_pair's_order": {"agree": 3, "disagree": 0}}, "PBEsol against r²SCAN+rVV10": {"on_each_member's_sign": {"agree": 3, "disagree": 0}, "on_each_pair's_order": {"agree": 3, "disagree": 0}, "mean_difference": 4.5, "mean_absolute_difference_as_percent_of_the_mean_size": 9.3, "mean_absolute_difference_in_changes_between_members_as_percent_of_their_mean_size": 8.1}, "LDA against r²SCAN+rVV10": {"on_each_member's_sign": {"agree": 3, "disagree": 0}, "on_each_pair's_order": {"agree": 3, "disagree": 0}, "mean_difference": -4.5, "mean_absolute_difference_as_percent_of_the_mean_size": 9.3, "mean_absolute_difference_in_changes_between_members_as_percent_of_their_mean_size": 6.8}}}, {"quantity": "the gap, in eV", "methods_and_checks": [{"for": ["n = 0"], "about": "DFT in VASP at 0 K, in small ordered cells, from structures that the learned potential PET-MAD proposed. Each functional has its own relaxations, but for the hybrids and any G₀W₀, which are on the r²SCAN+rVV10 structures. Of the checks against measurements that bear on such cells, HSE06 passed 1 and missed none, as the members' records say."}, {"for": ["n = 1 in 16 formula units, Ti₁₃Ga₂WO₃₂", "n = 1 in 8 formula units, Ti₅Ga₂WO₁₆"], "about": "DFT in VASP at 0 K, in small ordered cells, from structures that the learned potential PET-MAD proposed. Each functional has its own relaxations, but for the hybrids and any G₀W₀, which are on the r²SCAN+rVV10 structures. Of the checks against measurements that bear on such cells, HSE06 passed 1 and missed none, as the members' records say. A doped cell is one arrangement in one shape of cell, either of which can decide the sign of a change."}], "members": [{"member": "n = 0", "r²SCAN+rVV10": 2.55, "PBEsol": 2.14, "LDA": 2.11, "HSE06": 3.69, "dielectric-dependent hybrid": 3.5, "G₀W₀": 3.91}, {"member": "n = 1 in 16 formula units, Ti₁₃Ga₂WO₃₂", "note": "As the cell repeats, its added Ga and W atoms form endless sheets of sites under 4 Å apart.", "r²SCAN+rVV10": 2.63, "PBEsol": 2.22, "LDA": 2.2, "HSE06": 3.78, "dielectric-dependent hybrid": 3.68}, {"member": "n = 1 in 8 formula units, Ti₅Ga₂WO₁₆", "note": "As the cell repeats, its added Ga and W atoms form endless sheets of sites under 4 Å apart.", "r²SCAN+rVV10": 2.62, "PBEsol": 2.24, "LDA": 2.2, "HSE06": 3.79, "dielectric-dependent hybrid": 3.8}], "agreement": {"margin": 0.02, "all methods": {"on_each_member's_sign": {"agree": 3, "disagree": 0}, "on_each_pair's_order": {"agree": 2, "disagree": 0, "too_close_to_tell": 1}}, "PBEsol against r²SCAN+rVV10": {"on_each_member's_sign": {"agree": 3, "disagree": 0}, "on_each_pair's_order": {"agree": 2, "disagree": 0, "too_close_to_tell": 1}, "mean_difference": -0.4, "mean_absolute_difference_as_percent_of_the_mean_size": 15.4, "mean_absolute_difference_in_changes_between_members_as_percent_of_their_mean_size": 37.5}, "LDA against r²SCAN+rVV10": {"on_each_member's_sign": {"agree": 3, "disagree": 0}, "on_each_pair's_order": {"agree": 2, "disagree": 0, "too_close_to_tell": 1}, "mean_difference": -0.43, "mean_absolute_difference_as_percent_of_the_mean_size": 16.5, "mean_absolute_difference_in_changes_between_members_as_percent_of_their_mean_size": 25.0}, "HSE06 against r²SCAN+rVV10": {"on_each_member's_sign": {"agree": 3, "disagree": 0}, "on_each_pair's_order": {"agree": 2, "disagree": 0, "too_close_to_tell": 1}, "mean_difference": 1.15, "mean_absolute_difference_as_percent_of_the_mean_size": 44.4, "mean_absolute_difference_in_changes_between_members_as_percent_of_their_mean_size": 37.5}, "dielectric-dependent hybrid against r²SCAN+rVV10": {"on_each_member's_sign": {"agree": 3, "disagree": 0}, "on_each_pair's_order": {"agree": 2, "disagree": 0, "too_close_to_tell": 1}, "mean_difference": 1.06, "mean_absolute_difference_as_percent_of_the_mean_size": 40.8, "mean_absolute_difference_in_changes_between_members_as_percent_of_their_mean_size": 287.5}}}]}